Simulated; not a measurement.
{"formula": "Ca3Zn8Al3", "space_group": "Immm", "property": "orbital make-up of the electronic states", "method": {"name": "r²SCAN, with Löwdin's projections of the states", "program": "our DFT code", "known_error": "In our tests on 61 crystals, our DFT code and VASP agreed within 0.05 eV on a centre and 1 point on a share nine times in ten, but another choice of orbitals often changes a share by 10 to 60% of itself, and typically moves a centre by 0.1 eV, or by 0.3 for an early metal's d and 0.7 for a metal's p."}, "notes": ["Our DFT code projects the states on free atoms' orbitals, made orthogonal by Löwdin's method, and our own script averages over energy, so counts and shares are approximate.", "A shell's centre is the mean energy of the middle 80% of its filled states, over all its element's atoms, and its marks are the means around their 10% and 90% points. Its count includes its share of the bonds, so a formally empty shell has one too.", "In our tests against measurement (in arXiv:1505.05245 and arXiv:2007.11150), r²SCAN put the d states of Zn and Cd 1.6 to 3.2 eV too high.", "Energies are from the Fermi level, and states are counted down to −17 eV. A shell may have gaps between its marks, so its centre is a mean and needn't be a level. Weight in a distant band can pull a mark far out, and the centre too.", "Densities of states are of both spins, and are converged to about 5%, except beside narrow peaks and in dips. Those at the Fermi level are averaged over about 0.1 eV, so beside a steep edge they take in its tail.", "The empty d shell of Ca is projected on for the shares, and not for the counts.", "The d shell of Ca is wide enough to take in part of the neighbours' states, so its weight at the Fermi level can be too high."], "caution": "Some of these results are doubtful; see the notes after them.", "values": {"filled_shells": {"Zn 3d": {"electrons_per_atom": 10.0, "centre_eV": -7.6, "lower_mark_eV": -8.0, "upper_mark_eV": -7.1}, "Al 3p": {"electrons_per_atom": 3.1, "centre_eV": -3.14, "lower_mark_eV": -7.3, "upper_mark_eV": -0.7}}, "states_at_the_fermi_level_per_eV_per_atom": 0.36, "mean_states_per_eV_per_atom_in_ranges_from_the_fermi_level": {"−1.5 to 0 eV": 0.37, "−0.3 to 0 eV": 0.32, "0 to 0.3 eV": 0.42, "0 to 1.5 eV": 0.36}, "shares_at_the_fermi_level_percent": {"Ca 3d": 33, "Al 3p": 18, "Zn 3d": 1, "the rest": 48}, "states_at_the_fermi_level_per_eV_per_atom_of_its_element": {"Ca 3d": 0.56, "Zn 3d": 0.008, "Al 3p": 0.3}}, "structure": {"cell": {"a": 4.275, "b": 9.429, "c": 12.849}, "sites": [["Ca", "2a", 0, 0, 0], ["Ca", "4i", 0, 0, 0.3002], ["Zn", "8l", 0, 0.2787, 0.1337], ["Zn", "8l", 0, 0.3616, 0.3337], ["Al", "2d", 0.5, 0, 0.5], ["Al", "4h", 0, 0.2048, 0.5]], "relaxed_in": "r²SCAN", "starting_structure": "a calculated one from the Alexandria database"}, "ground_state": {"method": "r²SCAN", "program": "our DFT code", "energy_above_hull_meV_per_atom": 21, "magnetic_order": "none"}, "notes_on_the_results": {"notes": ["Within 1.5 eV of the Fermi level the density of states, per eV and atom and averaged over about 0.1 eV, is highest (0.46) at −0.90 eV. Within 1.5 eV of the Fermi level it is lowest (0.28) at +0.55 eV.", "The rest of the states lies in shells that aren't named, such as most elements' outer s, or in no orbital, as between the atoms. At the Fermi level it is so large that the named shells are a poor description. Most metals' empty p shells aren't projected on, so their neighbours' counts and shares take in part of that weight."]}, "run_times": {"this_property": ["Our DFT code, r²SCAN single point with density of states, 2 runs (14 atoms, 9×9×9 k-mesh, 17×17×17 k-mesh for the density of states): 89 s to 1.7 min each on 16 vCPUs (AMD EPYC).", "Of these, the runs added for the analysis of the shells (methods run: r²SCAN) used 24 vCPU-minutes.", "Of these, the runs added for the analysis of the Fermi level (methods run: r²SCAN) used 28 vCPU-minutes.", "A calculation may also rest on runs that weren't added for it."]}}